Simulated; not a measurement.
{"material": "amorphous Si₈₇B₁₃ oxynitride with 57% N", "family": "silicate glasses and oxynitrides", "design": {"base": "Si", "second": "B", "second_percent": 13, "third": null, "third_percent": 0, "fourth": null, "fourth_percent": 0, "nitrogen": 57}, "nominal_atomic_percent": {"B": 5.19, "N": 34.25, "O": 25.84, "Si": 34.72}, "method": "The learned potential PET-MAD-S 1.6 cooled 6 melts of about 100 atoms (starting temperature 3700 to 4500 K) at 100 to 120 K/ps, with its pressure corrected to DFT's, to 45% of their starting temperature, and then to 300 K in a few ps. r²SCAN+rVV10 then relaxed each glass's atoms and volume at 0 K. Springs kept the hot anions from pairing. So fast a quench leaves more disorder than a real glass has, and the composition may really crystallise or unmix. VASP then calculated the cells in r²SCAN+rVV10 at one k-point, without spin. A cell counts as relaxed if no force is over 0.15 eV/Å. A learned potential proposes how the ions follow a strain or a field, and directions in which it slides are pinned. That can leave one cell's modulus a fifth too high. The moduli are Voigt's averages, an upper bound. Neighbours are counted within 1.32 times the cation's usual distance to its three nearest anions, and their means are over the cations. The mean bond length averages each kind of bond's median. The formation energy is from the elements' crystals and molecules, whose runs had their own cutoff and k-meshes, with no correction. The electrons' responses are plain r²SCAN's. The spectrum is of independent electrons on a finer mesh, with the empty bands raised by HSE06's shift. Tauc's line is fitted where α is 30,000 to 200,000 per cm, and no gap is given where it ends well below the cells' lowest transitions. The index is at 633 nm, from ε∞ in a finite field, with that spectrum's dispersion.", "check_against_measurements": {"summary": "Against measurements on dense films and bulk glasses of oxides and oxynitrides, this method's mean error, and its root-mean-square error in a change, were: density 1% low and 5% (45 cases); Young's modulus 18% low and 21% (29 cases); index 1% high and 3% (34 cases); dielectric constant κ 3% low and 37% (76 cases); Tauc gap 13% low and 23% (31 cases, and 1 with no value). Over amorphous materials of all sorts, they were 1% high and 2% for 50 bond lengths, and 1% high and 13% for 53 coordination numbers. No formation energy or thermal conductivity was compared.", "properties": {"density": {"bar": "met", "least_change_taken_as_resolved": "12%"}, "Young's modulus": {"bar": "missed, with an error in a change of 21% (23% among films), against a bar of 11% and 64% for predicting no change", "least_change_taken_as_resolved": "26%"}, "refractive index": {"bar": "missed, with an error in a change of 4.1% among films, against a bar of 3.5% and 19% for predicting no change", "least_change_taken_as_resolved": "7%"}, "dielectric constant κ": {"bar": "missed, with an error in a change of 37% (45% among films), against a bar of 15% and 90% for predicting no change", "least_change_taken_as_resolved": "57%"}, "Tauc gap": {"bar": "missed, with an error in a change of 23%, against a bar of 9% and 39% for predicting no change", "least_change_taken_as_resolved": "26%"}, "mean bond length": {"bar": "missed, with an error in a change of 2.7% among films, against a bar of 2% and 22% for predicting no change", "least_change_taken_as_resolved": "4%"}, "mean coordination number": {"bar": "missed, with an error in a change of 13% (15% among films), against a bar of 10% and 69% for predicting no change", "least_change_taken_as_resolved": "17%"}}}, "caution": "Some of these results are doubtful; see the notes after them.", "density_g_per_cm3": {"mean": 2.684, "standard_error": 0.075, "cells": 6}, "youngs_modulus_gpa": {"mean": 160.65, "standard_error": 10.773, "cells": 6}, "refractive_index": {"mean": 1.792, "standard_error": 0.034, "cells": 4}, "static_dielectric_constant": {"mean": 6.35, "standard_error": 0.481, "cells": 4}, "tauc_gap_ev": {"mean": 5.055, "standard_error": 0.054, "cells": 4}, "mean_coordination": {"mean": 3.883, "standard_error": 0.011, "cells": 6}, "mean_bond_length_angstrom": {"mean": 1.674, "standard_error": 0.002, "cells": 6}, "formation_energy_ev_per_atom": {"mean": -1.731, "standard_error": 0.014, "cells": 6}, "reuss_lower_bound_on_youngs_modulus_gpa": 152.79, "neighbours": {"B": {"N": {"number": 2.065, "median_distance_angstrom": 1.47}, "O": {"number": 0.871, "median_distance_angstrom": 1.369}}, "N": {"B": {"number": 0.312, "median_distance_angstrom": 1.47}, "Si": {"number": 2.663, "median_distance_angstrom": 1.735}}, "O": {"B": {"number": 0.174, "median_distance_angstrom": 1.369}, "Si": {"number": 1.877, "median_distance_angstrom": 1.633}}, "Si": {"N": {"number": 2.625, "median_distance_angstrom": 1.735}, "O": {"number": 1.399, "median_distance_angstrom": 1.633}}}, "spectrum": {"note": "Near and below the gap it includes the defect states that so fast a quench leaves.", "photon_energy_ev": [4.1, 4.6, 5.1, 5.6, 6.1, 6.6, 7.1, 7.6, 8.1], "epsilon_2": [0.005, 0.014, 0.057, 0.138, 0.347, 0.656, 1.05, 1.471, 1.895]}, "notes_on_the_results": {"known_limit": "Over the 6 cells of amorphous Si₈₇B₁₃ oxynitride with 57% N, 3 of the 31 B atoms have only two neighbours. The learned potential's fast quench often leaves such atoms, so boron's coordination here, and the properties that depend on it, needn't be a real glass's.", "remarks": ["HSE06's highest filled and lowest empty levels at Γ, which may be a defect's, lie 4.19, 4.57, 4.39, 3.50 eV apart in the cells. It puts the six levels on each side of the gap 0.94 eV further apart, on average, than r²SCAN does.", "Tauc's line is fitted to the cells' mean r²SCAN spectrum of independent electrons, raised by that much, where α is 30,000 to 200,000 cm⁻¹. α first reaches 10,000 cm⁻¹ at 5.40 eV and 100,000 cm⁻¹ at 6.60 eV.", "The cells' own indices are 1.842, 1.858, 1.734, 1.731, and those cells' mean density is 2.692 g/cm³."]}, "run_times": ["melt and quench on the learned potential PET-MAD-S 1.6 (with VASP's single points, to correct its pressure), 6 runs (95 to 103 atoms): 4,357 to 8,003 s each on 4 vCPUs (AMD EPYC).", "r²SCAN+rVV10 relaxation in VASP, 6 runs (95 to 103 atoms): 191 to 452 s each on 16 vCPUs (AMD EPYC, Intel Xeon).", "r²SCAN response to a field in VASP, 4 runs (95 to 103 atoms): 375 to 876 s each on 16 vCPUs (AMD EPYC, Intel Xeon).", "r²SCAN+rVV10 force constants in VASP, 4 runs (95 to 103 atoms): 393 to 532 s each on 16 vCPUs (AMD EPYC, Intel Xeon).", "r²SCAN+rVV10 elastic constants in VASP, 6 runs (95 to 103 atoms): 580 to 1,029 s each on 16 vCPUs (AMD EPYC, Intel Xeon).", "HSE06 levels in VASP, 4 runs (95 to 103 atoms): 75 to 126 s each on 16 vCPUs (AMD EPYC, Intel Xeon).", "r²SCAN optical spectrum in VASP, 4 runs (95 to 103 atoms): 299 to 570 s each on 16 vCPUs (AMD EPYC, Intel Xeon).", "r²SCAN response to a field in VASP (again, by damped steps, as the Born charges had missed their sum rule) (103 atoms): 1,255 s on 16 vCPUs (Intel Xeon)."]}